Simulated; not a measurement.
{"molecule": "SeI4", "what": "The cross section and rate for the ionisation of selenium tetraiodide by electrons, with its polarisability, in the gas", "formula": "I4Se", "about": "Each species is calculated as one molecule in vacuum, in its lowest form found. Molecules are chosen to fill series, and some have never been made.", "series": ["The ions of MI4, in the gas", "The ions of SeX4, in the gas", "The ions of SeIₙ, in the gas"], "method": {"structure": "The lowest form found of the neutral, a singlet, from starts that the learned potential OrbMol-v2 proposed. It was relaxed in ωB97X-D3(BJ), in PySCF.", "cross_section": "The binary-encounter-Bethe (BEB) model of Kim and Rudd (Phys. Rev. A 50, 3954), a formula with no fitted constant, on the binding and kinetic energies of Hartree–Fock orbitals from PySCF 2.15.1. Those are in def2-TZVP. The level with the largest share (91%) of the orbital that ωB97X-D3(BJ)'s ion lacks is moved to ωB97M-V's vertical ionisation energy, as is any that lies above that, and the others keep Hartree–Fock's energies, which are often too deep. The rates depend strongly on those levels, so they're rougher than the peak. It's the total over all the ions that a collision gives, but leaves out excitation followed by autoionisation. Orbitals of like energies are listed together. Atoms beyond Ne have that basis uncontracted, and SBKJC core potentials, after Huo and Kim (Chem. Phys. Lett. 319, 576). Ionisation from those cores is left out.", "on_G₀W₀'s_levels": "The same sum, on ωB97X-D3(BJ)'s orbitals in that basis, with their binding energies from PySCF's G₀W₀ (density-fitted, by analytic continuation), and with no level moved. Each estimates a band of the photoelectron spectrum, without spin–orbit coupling, though beyond about 20 eV a real band often breaks up into satellites. Levels that DFT puts deeper than 40 eV only keep DFT's energies, and are marked so. A level's make-up is Löwdin's, in the free atoms' orbitals.", "dipole_and_polarisability": "ωB97M-V without its VV10 term, in PySCF, with all electrons in x2c-TZVPPall and diffuse functions. The polarisability is the electronic part alone, from the dipole in small static fields."}, "checks_against_measurements": ["On 13 measured peak cross sections of main-group molecules (etchants, CO2 and halides of Si, Ga, Ge and Sn), BEB on Hartree–Fock's levels is off by a mean of 1.54 Å² (20.6%), and it misses the limits that were set beforehand (20% in values, 50% in their differences, and 85% of those with the right sign). Its mean signed error is -9.8%, and its largest is 3.71 Å². Its differences between related molecules are 38% off, and 10 of the 11 that are clearly not zero have the right sign. On those 13, BEB on G₀W₀'s levels is off by 22.7%, and misses the limits too. On 7 more (alcohols, oxides of nitrogen and C2H2), which are too few to judge, the two are off by 12.5% and 20.6%, or 16.1% and 19.5% with a rough value for SiMe4.", "The rates, and the cross sections away from the peak, aren't checked.", "On 240 measured photoelectron bands up to 20 eV, of 50 small closed-shell molecules with no metal (matched in order), G₀W₀ is off by a mean of 0.24 eV (1.6%) and at most 1.0 eV, which passes the limit of 3% that was set beforehand. On 58 measured first bands of closed shells, many with heavy atoms, G₀W₀ is off by a mean of 0.15 eV (1.3%) and at most 0.5 eV, which passes the limit of 3% that was set beforehand. Radicals' aren't checked.", "On 16 measured polarisabilities (of hydrides, halides, three metallocenes and OsO4), ωB97M-V is off by a mean of 0.31 Å³ (3.6%), which passes the limit of 6% that was set beforehand, as do its trends. It had no case like this one, so this counts as unchecked."], "vertical_ionisation_energy_eV": {"ωB97M-V": 8.14, "PBE0-D3(BJ)": 8.29, "r²SCAN-D4": 8.3, "B2GP-PLYP-D3(BJ)": 8.3, "CCSD(T)": 8.24}, "Hartree–Fock_orbitals_[binding_eV,kinetic_eV,electrons]": [[8.7, 15.4, 2, "moved to the ionisation energy"], [9.6, 14.2, 4], [9.8, 13.3, 4], [11.2, 14.5, 2], [11.4, 13.3, 2], [11.8, 13.8, 2], [12.1, 12.4, 2], [14.8, 13.4, 4], [15.2, 14.6, 2], [22.5, 12.5, 2], [23.9, 9.7, 2], [24.2, 11.4, 2], [25.8, 10.6, 2], [29.9, 9.0, 2]], "BEB_cross_section_Å²": {"10 eV": 0.866, "12 eV": 3.47, "15 eV": 8.11, "20 eV": 14.5, "30 eV": 21.2, "50 eV": 24.8, "70 eV": 24.3, "100 eV": 22.1, "200 eV": 15.9, "500 eV": 8.65, "1000 eV": 5.08}, "its_peak": {"eV": 54, "Å²": 24.9}, "BEB_rate_coefficient_for_Maxwellian_electrons_m³_per_s": {"kT = 2 eV": {"value": 1.7e-15, "with_the_methods'_highest_and_lowest_ionisation_energies": [1.6e-15, 1.7e-15]}, "kT = 3 eV": {"value": 1.1e-14, "with_the_methods'_highest_and_lowest_ionisation_energies": [1.1e-14, 1.1e-14]}, "kT = 5 eV": {"value": 5.6e-14, "with_the_methods'_highest_and_lowest_ionisation_energies": [5.5e-14, 5.6e-14]}, "kT = 10 eV": {"value": 2.3e-13, "with_the_methods'_highest_and_lowest_ionisation_energies": [2.3e-13, 2.3e-13]}}, "on_G₀W₀'s_levels": {"G₀W₀_levels_[binding_eV,kinetic_eV,electrons,make-up]": [[8.6, 15.6, 2, "91% I 5p"], [9.0, 14.4, 4, "100% I 5p"], [9.2, 13.5, 4, "99% I 5p"], [10.6, 14.0, 4, "96% I 5p"], [11.1, 13.8, 2, "94% I 5p"], [11.2, 12.4, 2, "99% I 5p"], [13.5, 13.3, 2, "46% I 5p, 42% Se 4p"], [13.8, 14.0, 2, "50% Se 4p, 41% I 5p"], [14.3, 14.7, 2, "48% I 5p, 41% Se 4p"], [19.6, 12.5, 2, "84% I 5s"], [20.5, 9.9, 2, "86% I 5s"], [21.1, 11.8, 2, "82% I 5s"], [22.5, 10.8, 2, "88% I 5s"], [25.6, 9.2, 2, "61% Se 4s, 27% I 5s"]], "BEB_cross_section_Å²": {"10 eV": 1.34, "12 eV": 4.67, "15 eV": 10.0, "20 eV": 16.8, "30 eV": 24.3, "50 eV": 27.9, "70 eV": 27.0, "100 eV": 24.4, "200 eV": 17.4, "500 eV": 9.39, "1000 eV": 5.5}, "its_peak": {"eV": 52, "Å²": 27.9}, "BEB_rate_coefficient_for_Maxwellian_electrons_m³_per_s": {"kT = 2 eV": 2.1e-15, "kT = 3 eV": 1.3e-14, "kT = 5 eV": 6.7e-14, "kT = 10 eV": 2.7e-13}, "agreement": "Its first level, at 8.59 eV, is 1% above ωB97M-V's vertical ionisation energy without its spin–orbit shift. Its peak is 12% above that on Hartree–Fock's levels, and its rate at kT = 3 eV is 23% above theirs."}, "in_ωB97M-V": {"dipole_moment_D": 2.18, "mean_polarisability_Å³": 30.7}, "atoms_in_ωB97X-D3(BJ)_Å": "Se 0.000 0.000 0.000; I 2.091 0.120 1.733; I -1.877 -0.129 -1.962; I -1.106 1.953 1.051; I -1.017 -1.906 1.214", "run_times": ["ωB97X-D3(BJ) relaxations of a neutral species, with its vibrations, and its single points in four functionals and with spin–orbit coupling, and its ions at that structure, its Hartree–Fock orbitals and its dipole in small fields, in PySCF (5 atoms): 1,335 s on 8 vCPUs (AMD EPYC).", "ωB97X-D3(BJ) single points of a neutral and its cation, with the neutral's Hartree–Fock orbitals and G0W0 levels, in PySCF (5 atoms): 219 s on 8 vCPUs (AMD EPYC)."]}